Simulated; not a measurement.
{"formula": "Mo2(PO4)3", "space_group": "P1", "property": "surface energy and band edges", "of": {"face": "(1 1 0)", "terminations": ["O, with O at 0.13 Å and 2 O at 1.11 Å beneath it as cut", "O, with O at 0.12 Å and 2 O at 1.05 Å beneath it as cut"]}, "method": {"name": "r²SCAN+U (U = 2.7 eV on Mo) on a slab", "program": "dft"}, "notes": ["The cut parts a slightly buckled plane of atoms, and a face that ends in the whole plane can have very different values.", "The cut breaks 5.2 Mo–O (1.88 to 2.05 Å) bonds per nm², for the two new faces together.", "The slab's two sides differ, so its energy and stress are their means, and any pair of numbers is in the order of the terminations.", "In the slab, the orbitals that have a U started from the crystal's own filling. The free atoms were slightly shaken. The outer ions' other fillings weren't searched, and one may lie lower.", "The slab is bare and stoichiometric. A learned potential (PET-OMat) chose its cut and starting positions, from which r²SCAN+U relaxed it, with its middle held.", "The remaining notes are on the crystal's structure and ground state.", "The gap in r²SCAN+U may be too narrow, but a U on Mo or W can also open a gap in a crystal that is really a metal.", "r²SCAN+U can choose the wrong magnetic order, or give one to a crystal that really has none."], "caution": "Some of these results are doubtful; see the notes after them.", "structure": {"cell": {"a": 8.566, "b": 8.608, "c": 8.887, "alpha": 61.16, "beta": 61.39, "gamma": 60.29}, "sites": [["Mo", "1a", 0, 0, 0], ["Mo", "1a", 0.2108, 0.2272, 0.3598], ["Mo", "1a", 0.4933, 0.5018, 0.511], ["Mo", "1a", 0.7141, 0.7217, 0.8646], ["P", "1a", 0.1071, 0.8238, 0.6909], ["P", "1a", 0.3167, 0.6134, 0.1857], ["P", "1a", 0.3946, 0.1084, 0.6813], ["P", "1a", 0.5965, 0.9047, 0.1779], ["P", "1a", 0.8246, 0.3932, 0.6821], ["P", "1a", 0.8816, 0.333, 0.1868], ["O", "1a", 0.0658, 0.2671, 0.2317], ["O", "1a", 0.1008, 0.8249, 0.8664], ["O", "1a", 0.1491, 0.8011, 0.1641], ["O", "1a", 0.1544, 0.9913, 0.5298], ["O", "1a", 0.2117, 0.0809, 0.842], ["O", "1a", 0.259, 0.6379, 0.6645], ["O", "1a", 0.2749, 0.4555, 0.1928], ["O", "1a", 0.3429, 0.5609, 0.3638], ["O", "1a", 0.3491, 0.1741, 0.5051], ["O", "1a", 0.4264, 0.2622, 0.6858], ["O", "1a", 0.4442, 0.0918, 0.2044], ["O", "1a", 0.495, 0.6312, 0.0267], ["O", "1a", 0.5551, 0.9222, 0.6917], ["O", "1a", 0.5727, 0.7371, 0.3433], ["O", "1a", 0.6014, 0.8957, 0.0085], ["O", "1a", 0.6373, 0.445, 0.6613], ["O", "1a", 0.7177, 0.3412, 0.3623], ["O", "1a", 0.7875, 0.922, 0.1405], ["O", "1a", 0.82, 0.5372, 0.7383], ["O", "1a", 0.8631, 0.1971, 0.8248], ["O", "1a", 0.8708, 0.5209, 0.0385], ["O", "1a", 0.9035, 0.1796, 0.1309], ["O", "1a", 0.9164, 0.8332, 0.7071], ["O", "1a", 0.9839, 0.3867, 0.5011]], "relaxed_in": "r²SCAN+U (U = 2.7 eV on Mo)", "starting_structure": "a calculated one from the Materials Project", "slab": {"atoms": 68, "thickness_A": 12.3, "surface_cell": {"a": 8.63, "b": 8.89, "gamma": 90.3}}}, "values": {"mean_surface_energy_J_per_m2": null, "ionisation_energy_eV": null, "electron_affinity_eV": null}, "ground_state": {"method": "r²SCAN+U", "program": "dft", "energy_above_hull_meV_per_atom": 17, "magnetic_order": "ferrimagnetic", "kind_of_order_is_decided_in_this_method": false}, "notes_on_the_results": {"notes": ["Those differ slightly, which adds to the error of any difference between the runs, and can by itself fail a check.", "The slab, or the cell that it's set against, may not have kept the crystal's state of spins and orbitals. So its figures are unreliable, and none is given as a value.", "The remaining notes are on the crystal's structure and ground state.", "The crystal's relaxation began in space group C2 with 34 atoms in the primitive cell, and didn't keep that symmetry.", "Another structure of this formula, one from the Materials Project in space group P2_1/c, lies 17 meV per atom below the crystal.", "The magnetic order is undecided, since the lowest states are too close to rank with confidence.", "The gap depends on the order: in r²SCAN+U and on the same k-points, another state, with opposed spins and no net moment, has a gap that is 0.07 eV wider."], "on_the_method": {"known_error": "None applies, since it gives no value."}}, "run_times": {"this_property": ["The learned potential PET-OMat, first guess at the structure, which DFT may not use (34 atoms): 22 s on 4 vCPUs (AMD EPYC).", "The learned potential PET-OMat, screening and relaxations of candidate slabs, 5 runs: from 2.3 min (at most 96 atoms, 1 face) to 14 min (at most 200 atoms, 8 faces) on 16 vCPUs, summing to 35 min.", "r²SCAN+U single point, 29 runs (spin-polarised): from 27 s (34 atoms, 36 k-points) to 28 min (102 atoms, 49 k-points, cell with vacuum) on 16 vCPUs (AMD EPYC), summing to 4.2 h.", "r²SCAN+U relaxation in a fixed cell, 12 runs (spin-polarised): from 78 s (34 atoms, 36 k-points, 8 steps) to 30 min (102 atoms, 25 k-points, cell with vacuum, 12 steps) on 16 vCPUs (AMD EPYC), summing to 77 min.", "r²SCAN+U relaxation in a fixed cell, 2 runs (68 atoms, 4 k-points, spin-polarised, cell with vacuum): 31 min (18 steps) and 42 min (25 steps) on 16 vCPUs (AMD EPYC).", "r²SCAN+U single point with band energies, 2 runs (spin-polarised): 38 s (34 atoms, 3×3×3 k-mesh, bands at 1 k-point) and 6.5 min (102 atoms, 16 k-points, bands at 20 k-points, cell with vacuum) on 16 vCPUs (AMD EPYC).", "HSE06 single point with band energies, 2 runs (34 atoms, 3×3×3 k-mesh, bands at 5 k-points, spin-polarised): 2.0 to 2.1 min each on 32 vCPUs (AMD EPYC).", "PBEsol+U single point, 2 runs (34 atoms, 8 k-points, spin-polarised): 28 to 29 s each on 4 vCPUs (AMD EPYC).", "PBEsol+U search for the lowest filling of the orbitals (34 atoms, 8 k-points, spin-polarised, light settings): 3.1 min on 4 vCPUs (AMD EPYC).", "Together these used 120 vCPU-hours.", "These runs were for 6 cuts of its faces together."]}}